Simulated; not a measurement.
{"series": "Core levels after adsorption of RuCpEt(CO)2 on metals with adsorbed O", "what_changes": "the metal, with its usual cover of O", "about": "These values are gathered from the members' own records, and the series may have further members that aren't given here. A pair of members is compared in the methods that have both. The methods disagree on it if two put it in opposite orders, each by more than any stated margin, and it's otherwise too close to tell if one is within that margin. Signs are counted likewise. A percentage is null where the mean size is within the margin. Agreement between methods doesn't show that they're right.", "quantities": [{"quantity": "Ru 3d5/2 binding energy from the Fermi level, in eV", "methods_and_checks": ["Plane-wave PAW DFT in VASP 6.6.1, as the difference of total energies with and without a core hole, corrected on a surface for the hole's periodic images. Each functional takes the same structure, which r²SCAN+rVV10 in our DFT code relaxed, mostly from a learned potential's proposal. Each element's binding energies are tied to one measured line, so the functionals' agreement on their size shows little, and it's their changes between members that test them. The runs have a frozen core, and on our test molecules r²SCAN's 2p shifts of Al, Si, P and S were on average 6 to 7% larger than all-electron PySCF's, by up to 0.6 eV, and some metals' were off by as large a share or more. A small shift whose initial- and final-state parts nearly cancel can be off by a larger one. A member with unlike atoms of an element gives the sort that its note names. Unless the quantity names an element, that atom can be of another element from one member to the next, as the one that binds comes first. Outside metals each face has its own zero, its vacuum level, so a change of binding energy between faces includes that of their potentials, and spectra wouldn't show it as it stands. Members can differ in their site and coverage, and their own records have the known errors."], "members": [{"member": "Mo(110), with half a layer of O in threefold hollows (2×1)", "note": "3d5/2 of Ru in RuCpEt(CO)2, bonded to 8 C; its sort is unchecked against measurements", "r²SCAN": 280.61, "RPBE": 280.55, "PBEsol": 280.5}, {"member": "Ru(0001), with a quarter layer of O in hcp hollows (2×2)", "note": "3d5/2 of Ru in RuCpEt(CO)2, bonded to 8 C; its sort is unchecked against measurements", "r²SCAN": 280.69, "RPBE": 280.64, "PBEsol": 280.6}], "agreement": {"margin": 0.1, "all methods": {"on_each_member's_sign": {"agree": 2, "disagree": 0}, "on_each_pair's_order": {"agree": 0, "disagree": 0, "too_close_to_tell": 1}}, "RPBE against r²SCAN": {"on_each_member's_sign": {"agree": 2, "disagree": 0}, "on_each_pair's_order": {"agree": 0, "disagree": 0, "too_close_to_tell": 1}, "mean_difference": -0.055, "mean_absolute_difference_as_percent_of_the_mean_size": 0.0, "mean_absolute_difference_in_changes_between_members_as_percent_of_their_mean_size": null}, "PBEsol against r²SCAN": {"on_each_member's_sign": {"agree": 2, "disagree": 0}, "on_each_pair's_order": {"agree": 0, "disagree": 0, "too_close_to_tell": 1}, "mean_difference": -0.1, "mean_absolute_difference_as_percent_of_the_mean_size": 0.0, "mean_absolute_difference_in_changes_between_members_as_percent_of_their_mean_size": null}}}, {"quantity": "shift from free RuCpEt(CO)2's Ru bonded to 8 C, in eV", "methods_and_checks": ["Plane-wave PAW DFT in VASP 6.6.1, as the difference of total energies with and without a core hole, corrected on a surface for the hole's periodic images. Each functional takes the same structure, which r²SCAN+rVV10 in our DFT code relaxed, mostly from a learned potential's proposal. Each element's binding energies are tied to one measured line, so the functionals' agreement on their size shows little, and it's their changes between members that test them. The runs have a frozen core, and on our test molecules r²SCAN's 2p shifts of Al, Si, P and S were on average 6 to 7% larger than all-electron PySCF's, by up to 0.6 eV, and some metals' were off by as large a share or more. A small shift whose initial- and final-state parts nearly cancel can be off by a larger one. A member with unlike atoms of an element gives the sort that its note names. Unless the quantity names an element, that atom can be of another element from one member to the next, as the one that binds comes first. Outside metals each face has its own zero, its vacuum level, so a change of binding energy between faces includes that of their potentials, and spectra wouldn't show it as it stands. Members can differ in their site and coverage, and their own records have the known errors."], "members": [{"member": "Mo(110), with half a layer of O in threefold hollows (2×1)", "note": "3d5/2 of Ru in RuCpEt(CO)2, bonded to 8 C; counted from free RuCpEt(CO)2's Ru bonded to 8 C; its sort is unchecked against measurements", "r²SCAN": -1.57, "RPBE": -1.62, "PBEsol": -1.43}, {"member": "Ru(0001), with a quarter layer of O in hcp hollows (2×2)", "note": "3d5/2 of Ru in RuCpEt(CO)2, bonded to 8 C; counted from free RuCpEt(CO)2's Ru bonded to 8 C; its sort is unchecked against measurements", "r²SCAN": -1.37, "RPBE": -1.4, "PBEsol": -1.17}], "agreement": {"margin": 0.1, "all methods": {"on_each_member's_sign": {"agree": 2, "disagree": 0}, "on_each_pair's_order": {"agree": 1, "disagree": 0}}, "RPBE against r²SCAN": {"on_each_member's_sign": {"agree": 2, "disagree": 0}, "on_each_pair's_order": {"agree": 1, "disagree": 0}, "mean_difference": -0.04, "mean_absolute_difference_as_percent_of_the_mean_size": 2.7, "mean_absolute_difference_in_changes_between_members_as_percent_of_their_mean_size": 10.0}, "PBEsol against r²SCAN": {"on_each_member's_sign": {"agree": 2, "disagree": 0}, "on_each_pair's_order": {"agree": 1, "disagree": 0}, "mean_difference": 0.17, "mean_absolute_difference_as_percent_of_the_mean_size": 11.6, "mean_absolute_difference_in_changes_between_members_as_percent_of_their_mean_size": 30.0}}}, {"quantity": "O 1s binding energy from the Fermi level, in eV", "methods_and_checks": ["Plane-wave PAW DFT in VASP 6.6.1, as the difference of total energies with and without a core hole, corrected on a surface for the hole's periodic images. Each functional takes the same structure, which r²SCAN+rVV10 in our DFT code relaxed, mostly from a learned potential's proposal. Each element's binding energies are tied to one measured line, so the functionals' agreement on their size shows little, and it's their changes between members that test them. The runs have a frozen core, and on our test molecules r²SCAN's 2p shifts of Al, Si, P and S were on average 6 to 7% larger than all-electron PySCF's, by up to 0.6 eV, and some metals' were off by as large a share or more. A small shift whose initial- and final-state parts nearly cancel can be off by a larger one. A member with unlike atoms of an element gives the sort that its note names. Unless the quantity names an element, that atom can be of another element from one member to the next, as the one that binds comes first. Outside metals each face has its own zero, its vacuum level, so a change of binding energy between faces includes that of their potentials, and spectra wouldn't show it as it stands. Members can differ in their site and coverage, and their own records have the known errors."], "members": [{"member": "Mo(110), with half a layer of O in threefold hollows (2×1)", "note": "1s of O in RuCpEt(CO)2, bonded to C, and to 2 Mo of the surface; its sort is unchecked against measurements", "r²SCAN": 531.66, "RPBE": 531.66, "PBEsol": 531.83}, {"member": "Ru(0001), with a quarter layer of O in hcp hollows (2×2)", "note": "1s of O in RuCpEt(CO)2, bonded to C, and to Ru of the surface; its sort is unchecked against measurements", "r²SCAN": 531.13, "RPBE": 531.12, "PBEsol": 531.27}], "agreement": {"margin": 0.1, "all methods": {"on_each_member's_sign": {"agree": 2, "disagree": 0}, "on_each_pair's_order": {"agree": 1, "disagree": 0}}, "RPBE against r²SCAN": {"on_each_member's_sign": {"agree": 2, "disagree": 0}, "on_each_pair's_order": {"agree": 1, "disagree": 0}, "mean_difference": -0.005, "mean_absolute_difference_as_percent_of_the_mean_size": 0.0, "mean_absolute_difference_in_changes_between_members_as_percent_of_their_mean_size": 1.9}, "PBEsol against r²SCAN": {"on_each_member's_sign": {"agree": 2, "disagree": 0}, "on_each_pair's_order": {"agree": 1, "disagree": 0}, "mean_difference": 0.155, "mean_absolute_difference_as_percent_of_the_mean_size": 0.0, "mean_absolute_difference_in_changes_between_members_as_percent_of_their_mean_size": 5.7}}}, {"quantity": "shift from free RuCpEt(CO)2's O bonded to C, in eV", "methods_and_checks": ["Plane-wave PAW DFT in VASP 6.6.1, as the difference of total energies with and without a core hole, corrected on a surface for the hole's periodic images. Each functional takes the same structure, which r²SCAN+rVV10 in our DFT code relaxed, mostly from a learned potential's proposal. Each element's binding energies are tied to one measured line, so the functionals' agreement on their size shows little, and it's their changes between members that test them. The runs have a frozen core, and on our test molecules r²SCAN's 2p shifts of Al, Si, P and S were on average 6 to 7% larger than all-electron PySCF's, by up to 0.6 eV, and some metals' were off by as large a share or more. A small shift whose initial- and final-state parts nearly cancel can be off by a larger one. A member with unlike atoms of an element gives the sort that its note names. Unless the quantity names an element, that atom can be of another element from one member to the next, as the one that binds comes first. Outside metals each face has its own zero, its vacuum level, so a change of binding energy between faces includes that of their potentials, and spectra wouldn't show it as it stands. Members can differ in their site and coverage, and their own records have the known errors."], "members": [{"member": "Mo(110), with half a layer of O in threefold hollows (2×1)", "note": "1s of O in RuCpEt(CO)2, bonded to C, and to 2 Mo of the surface; counted from free RuCpEt(CO)2's O bonded to C; its sort is unchecked against measurements", "r²SCAN": -2.05, "RPBE": -2.07, "PBEsol": -1.83}, {"member": "Ru(0001), with a quarter layer of O in hcp hollows (2×2)", "note": "1s of O in RuCpEt(CO)2, bonded to C, and to Ru of the surface; counted from free RuCpEt(CO)2's O bonded to C; its sort is unchecked against measurements", "r²SCAN": -2.45, "RPBE": -2.47, "PBEsol": -2.24}], "agreement": {"margin": 0.1, "all methods": {"on_each_member's_sign": {"agree": 2, "disagree": 0}, "on_each_pair's_order": {"agree": 1, "disagree": 0}}, "RPBE against r²SCAN": {"on_each_member's_sign": {"agree": 2, "disagree": 0}, "on_each_pair's_order": {"agree": 1, "disagree": 0}, "mean_difference": -0.02, "mean_absolute_difference_as_percent_of_the_mean_size": 0.9, "mean_absolute_difference_in_changes_between_members_as_percent_of_their_mean_size": 0.0}, "PBEsol against r²SCAN": {"on_each_member's_sign": {"agree": 2, "disagree": 0}, "on_each_pair's_order": {"agree": 1, "disagree": 0}, "mean_difference": 0.215, "mean_absolute_difference_as_percent_of_the_mean_size": 9.6, "mean_absolute_difference_in_changes_between_members_as_percent_of_their_mean_size": 2.5}}}, {"quantity": "C 1s binding energy from the Fermi level, in eV", "methods_and_checks": ["Plane-wave PAW DFT in VASP 6.6.1, as the difference of total energies with and without a core hole, corrected on a surface for the hole's periodic images. Each functional takes the same structure, which r²SCAN+rVV10 in our DFT code relaxed, mostly from a learned potential's proposal. Each element's binding energies are tied to one measured line, so the functionals' agreement on their size shows little, and it's their changes between members that test them. The runs have a frozen core, and on our test molecules r²SCAN's 2p shifts of Al, Si, P and S were on average 6 to 7% larger than all-electron PySCF's, by up to 0.6 eV, and some metals' were off by as large a share or more. A small shift whose initial- and final-state parts nearly cancel can be off by a larger one. A member with unlike atoms of an element gives the sort that its note names. Unless the quantity names an element, that atom can be of another element from one member to the next, as the one that binds comes first. Outside metals each face has its own zero, its vacuum level, so a change of binding energy between faces includes that of their potentials, and spectra wouldn't show it as it stands. Members can differ in their site and coverage, and their own records have the known errors."], "members": [{"member": "Mo(110), with half a layer of O in threefold hollows (2×1)", "note": "1s of C in RuCpEt(CO)2, bonded to O and Ru, and to 3 Mo of the surface; its sort is unchecked against measurements", "r²SCAN": 285.19, "RPBE": 285.18, "PBEsol": 285.4}, {"member": "Ru(0001), with a quarter layer of O in hcp hollows (2×2)", "note": "1s of C in RuCpEt(CO)2, bonded to O and Ru, and to 3 Ru of the surface; its sort is unchecked against measurements", "r²SCAN": 285.48, "RPBE": 285.46, "PBEsol": 285.66}], "agreement": {"margin": 0.1, "all methods": {"on_each_member's_sign": {"agree": 2, "disagree": 0}, "on_each_pair's_order": {"agree": 1, "disagree": 0}}, "RPBE against r²SCAN": {"on_each_member's_sign": {"agree": 2, "disagree": 0}, "on_each_pair's_order": {"agree": 1, "disagree": 0}, "mean_difference": -0.015, "mean_absolute_difference_as_percent_of_the_mean_size": 0.0, "mean_absolute_difference_in_changes_between_members_as_percent_of_their_mean_size": 3.4}, "PBEsol against r²SCAN": {"on_each_member's_sign": {"agree": 2, "disagree": 0}, "on_each_pair's_order": {"agree": 1, "disagree": 0}, "mean_difference": 0.195, "mean_absolute_difference_as_percent_of_the_mean_size": 0.1, "mean_absolute_difference_in_changes_between_members_as_percent_of_their_mean_size": 10.3}}}, {"quantity": "shift from free RuCpEt(CO)2's C bonded to O and Ru, in eV", "methods_and_checks": ["Plane-wave PAW DFT in VASP 6.6.1, as the difference of total energies with and without a core hole, corrected on a surface for the hole's periodic images. Each functional takes the same structure, which r²SCAN+rVV10 in our DFT code relaxed, mostly from a learned potential's proposal. Each element's binding energies are tied to one measured line, so the functionals' agreement on their size shows little, and it's their changes between members that test them. The runs have a frozen core, and on our test molecules r²SCAN's 2p shifts of Al, Si, P and S were on average 6 to 7% larger than all-electron PySCF's, by up to 0.6 eV, and some metals' were off by as large a share or more. A small shift whose initial- and final-state parts nearly cancel can be off by a larger one. A member with unlike atoms of an element gives the sort that its note names. Unless the quantity names an element, that atom can be of another element from one member to the next, as the one that binds comes first. Outside metals each face has its own zero, its vacuum level, so a change of binding energy between faces includes that of their potentials, and spectra wouldn't show it as it stands. Members can differ in their site and coverage, and their own records have the known errors."], "members": [{"member": "Mo(110), with half a layer of O in threefold hollows (2×1)", "note": "1s of C in RuCpEt(CO)2, bonded to O and Ru, and to 3 Mo of the surface; counted from free RuCpEt(CO)2's C bonded to O and Ru; its sort is unchecked against measurements", "r²SCAN": -2.41, "RPBE": -2.31, "PBEsol": -2.14}, {"member": "Ru(0001), with a quarter layer of O in hcp hollows (2×2)", "note": "1s of C in RuCpEt(CO)2, bonded to O and Ru, and to 3 Ru of the surface; counted from free RuCpEt(CO)2's C bonded to O and Ru; its sort is unchecked against measurements", "r²SCAN": -2.0, "RPBE": -1.9, "PBEsol": -1.71}], "agreement": {"margin": 0.1, "all methods": {"on_each_member's_sign": {"agree": 2, "disagree": 0}, "on_each_pair's_order": {"agree": 1, "disagree": 0}}, "RPBE against r²SCAN": {"on_each_member's_sign": {"agree": 2, "disagree": 0}, "on_each_pair's_order": {"agree": 1, "disagree": 0}, "mean_difference": 0.1, "mean_absolute_difference_as_percent_of_the_mean_size": 4.5, "mean_absolute_difference_in_changes_between_members_as_percent_of_their_mean_size": 0.0}, "PBEsol against r²SCAN": {"on_each_member's_sign": {"agree": 2, "disagree": 0}, "on_each_pair's_order": {"agree": 1, "disagree": 0}, "mean_difference": 0.28, "mean_absolute_difference_as_percent_of_the_mean_size": 12.7, "mean_absolute_difference_in_changes_between_members_as_percent_of_their_mean_size": 4.9}}}, {"quantity": "shift from free RuCpEt(CO)2's C bonded to 2 H, C and Ru, in eV", "methods_and_checks": ["Plane-wave PAW DFT in VASP 6.6.1, as the difference of total energies with and without a core hole, corrected on a surface for the hole's periodic images. Each functional takes the same structure, which r²SCAN+rVV10 in our DFT code relaxed, mostly from a learned potential's proposal. Each element's binding energies are tied to one measured line, so the functionals' agreement on their size shows little, and it's their changes between members that test them. The runs have a frozen core, and on our test molecules r²SCAN's 2p shifts of Al, Si, P and S were on average 6 to 7% larger than all-electron PySCF's, by up to 0.6 eV, and some metals' were off by as large a share or more. A small shift whose initial- and final-state parts nearly cancel can be off by a larger one. A member with unlike atoms of an element gives the sort that its note names. Unless the quantity names an element, that atom can be of another element from one member to the next, as the one that binds comes first. Outside metals each face has its own zero, its vacuum level, so a change of binding energy between faces includes that of their potentials, and spectra wouldn't show it as it stands. Members can differ in their site and coverage, and their own records have the known errors."], "members": [{"member": "Mo(110), with half a layer of O in threefold hollows (2×1)", "note": "1s of C in RuCpEt(CO)2, bonded to 2 H, C and Ru; counted from free RuCpEt(CO)2's C bonded to 2 H, C and Ru; its sort is unchecked against measurements", "r²SCAN": -1.08, "RPBE": -1.12, "PBEsol": -0.98}, {"member": "Ru(0001), with a quarter layer of O in hcp hollows (2×2)", "note": "1s of C in RuCpEt(CO)2, bonded to 2 H, C and Ru; counted from free RuCpEt(CO)2's C bonded to 2 H, C and Ru; its sort is unchecked against measurements", "r²SCAN": -0.8, "RPBE": -0.85, "PBEsol": -0.67}], "agreement": {"margin": 0.1, "all methods": {"on_each_member's_sign": {"agree": 2, "disagree": 0}, "on_each_pair's_order": {"agree": 1, "disagree": 0}}, "RPBE against r²SCAN": {"on_each_member's_sign": {"agree": 2, "disagree": 0}, "on_each_pair's_order": {"agree": 1, "disagree": 0}, "mean_difference": -0.045, "mean_absolute_difference_as_percent_of_the_mean_size": 4.8, "mean_absolute_difference_in_changes_between_members_as_percent_of_their_mean_size": 3.6}, "PBEsol against r²SCAN": {"on_each_member's_sign": {"agree": 2, "disagree": 0}, "on_each_pair's_order": {"agree": 1, "disagree": 0}, "mean_difference": 0.115, "mean_absolute_difference_as_percent_of_the_mean_size": 12.2, "mean_absolute_difference_in_changes_between_members_as_percent_of_their_mean_size": 10.7}}}, {"quantity": "shift from free RuCpEt(CO)2's C bonded to H, 2 C and Ru, in eV", "methods_and_checks": ["Plane-wave PAW DFT in VASP 6.6.1, as the difference of total energies with and without a core hole, corrected on a surface for the hole's periodic images. Each functional takes the same structure, which r²SCAN+rVV10 in our DFT code relaxed, mostly from a learned potential's proposal. Each element's binding energies are tied to one measured line, so the functionals' agreement on their size shows little, and it's their changes between members that test them. The runs have a frozen core, and on our test molecules r²SCAN's 2p shifts of Al, Si, P and S were on average 6 to 7% larger than all-electron PySCF's, by up to 0.6 eV, and some metals' were off by as large a share or more. A small shift whose initial- and final-state parts nearly cancel can be off by a larger one. A member with unlike atoms of an element gives the sort that its note names. Unless the quantity names an element, that atom can be of another element from one member to the next, as the one that binds comes first. Outside metals each face has its own zero, its vacuum level, so a change of binding energy between faces includes that of their potentials, and spectra wouldn't show it as it stands. Members can differ in their site and coverage, and their own records have the known errors."], "members": [{"member": "Mo(110), with half a layer of O in threefold hollows (2×1)", "note": "1s of C in RuCpEt(CO)2, bonded to H, 2 C and Ru; counted from free RuCpEt(CO)2's C bonded to H, 2 C and Ru; its sort is unchecked against measurements", "r²SCAN": -1.13, "RPBE": -1.18, "PBEsol": -1.05}, {"member": "Ru(0001), with a quarter layer of O in hcp hollows (2×2)", "note": "1s of C in RuCpEt(CO)2, bonded to H, 2 C and Ru; counted from free RuCpEt(CO)2's C bonded to H, 2 C and Ru; its sort is unchecked against measurements", "r²SCAN": -0.82, "RPBE": -0.89, "PBEsol": -0.73}], "agreement": {"margin": 0.1, "all methods": {"on_each_member's_sign": {"agree": 2, "disagree": 0}, "on_each_pair's_order": {"agree": 1, "disagree": 0}}, "RPBE against r²SCAN": {"on_each_member's_sign": {"agree": 2, "disagree": 0}, "on_each_pair's_order": {"agree": 1, "disagree": 0}, "mean_difference": -0.06, "mean_absolute_difference_as_percent_of_the_mean_size": 6.2, "mean_absolute_difference_in_changes_between_members_as_percent_of_their_mean_size": 6.5}, "PBEsol against r²SCAN": {"on_each_member's_sign": {"agree": 2, "disagree": 0}, "on_each_pair's_order": {"agree": 1, "disagree": 0}, "mean_difference": 0.085, "mean_absolute_difference_as_percent_of_the_mean_size": 8.7, "mean_absolute_difference_in_changes_between_members_as_percent_of_their_mean_size": 3.2}}}, {"quantity": "shift from free RuCpEt(CO)2's C bonded to 3 H and C, in eV", "methods_and_checks": ["Plane-wave PAW DFT in VASP 6.6.1, as the difference of total energies with and without a core hole, corrected on a surface for the hole's periodic images. Each functional takes the same structure, which r²SCAN+rVV10 in our DFT code relaxed, mostly from a learned potential's proposal. Each element's binding energies are tied to one measured line, so the functionals' agreement on their size shows little, and it's their changes between members that test them. The runs have a frozen core, and on our test molecules r²SCAN's 2p shifts of Al, Si, P and S were on average 6 to 7% larger than all-electron PySCF's, by up to 0.6 eV, and some metals' were off by as large a share or more. A small shift whose initial- and final-state parts nearly cancel can be off by a larger one. A member with unlike atoms of an element gives the sort that its note names. Unless the quantity names an element, that atom can be of another element from one member to the next, as the one that binds comes first. Outside metals each face has its own zero, its vacuum level, so a change of binding energy between faces includes that of their potentials, and spectra wouldn't show it as it stands. Members can differ in their site and coverage, and their own records have the known errors."], "members": [{"member": "Mo(110), with half a layer of O in threefold hollows (2×1)", "note": "1s of C in RuCpEt(CO)2, bonded to 3 H and C; counted from free RuCpEt(CO)2's C bonded to 3 H and C; its sort is unchecked against measurements", "r²SCAN": -0.77, "RPBE": -0.81, "PBEsol": -0.7}, {"member": "Ru(0001), with a quarter layer of O in hcp hollows (2×2)", "note": "1s of C in RuCpEt(CO)2, bonded to 3 H and C; counted from free RuCpEt(CO)2's C bonded to 3 H and C; its own record has a doubt; its sort is unchecked against measurements. With a hole in every cell the work function is under 2 eV, so the species probably draws too many electrons.", "r²SCAN": -0.31, "RPBE": -0.35, "PBEsol": -0.21}], "agreement": {"margin": 0.1, "all methods": {"on_each_member's_sign": {"agree": 2, "disagree": 0}, "on_each_pair's_order": {"agree": 1, "disagree": 0}}, "RPBE against r²SCAN": {"on_each_member's_sign": {"agree": 2, "disagree": 0}, "on_each_pair's_order": {"agree": 1, "disagree": 0}, "mean_difference": -0.04, "mean_absolute_difference_as_percent_of_the_mean_size": 7.4, "mean_absolute_difference_in_changes_between_members_as_percent_of_their_mean_size": 0.0}, "PBEsol against r²SCAN": {"on_each_member's_sign": {"agree": 2, "disagree": 0}, "on_each_pair's_order": {"agree": 1, "disagree": 0}, "mean_difference": 0.085, "mean_absolute_difference_as_percent_of_the_mean_size": 15.7, "mean_absolute_difference_in_changes_between_members_as_percent_of_their_mean_size": 6.5}}}, {"quantity": "shift from the substrate's own line, of a surface atom that the species has changed, in eV", "methods_and_checks": ["Plane-wave PAW DFT in VASP 6.6.1, as the difference of total energies with and without a core hole, corrected on a surface for the hole's periodic images. Each functional takes the same structure, which r²SCAN+rVV10 in our DFT code relaxed, mostly from a learned potential's proposal. Each element's binding energies are tied to one measured line, so the functionals' agreement on their size shows little, and it's their changes between members that test them. The runs have a frozen core, and on our test molecules r²SCAN's 2p shifts of Al, Si, P and S were on average 6 to 7% larger than all-electron PySCF's, by up to 0.6 eV, and some metals' were off by as large a share or more. A small shift whose initial- and final-state parts nearly cancel can be off by a larger one. A member with unlike atoms of an element gives the sort that its note names. Unless the quantity names an element, that atom can be of another element from one member to the next, as the one that binds comes first. Outside metals each face has its own zero, its vacuum level, so a change of binding energy between faces includes that of their potentials, and spectra wouldn't show it as it stands. Members can differ in their site and coverage, and their own records have the known errors."], "members": [{"member": "Mo(110), with half a layer of O in threefold hollows (2×1)", "note": "3d5/2 of surface Mo bonded to O and 10 Mo, and to O and C of the species; its sort is unchecked against measurements", "r²SCAN": 0.29, "RPBE": 0.24, "PBEsol": 0.24}, {"member": "Ru(0001), with a quarter layer of O in hcp hollows (2×2)", "note": "3d5/2 of surface Ru bonded to 9 Ru, and to O and C of the species; its sort is unchecked against measurements", "r²SCAN": -0.21, "RPBE": -0.19, "PBEsol": -0.17}], "agreement": {"margin": 0.1, "all methods": {"on_each_member's_sign": {"agree": 2, "disagree": 0}, "on_each_pair's_order": {"agree": 1, "disagree": 0}}, "RPBE against r²SCAN": {"on_each_member's_sign": {"agree": 2, "disagree": 0}, "on_each_pair's_order": {"agree": 1, "disagree": 0}, "mean_difference": -0.015, "mean_absolute_difference_as_percent_of_the_mean_size": 14.0, "mean_absolute_difference_in_changes_between_members_as_percent_of_their_mean_size": 14.0}, "PBEsol against r²SCAN": {"on_each_member's_sign": {"agree": 2, "disagree": 0}, "on_each_pair's_order": {"agree": 1, "disagree": 0}, "mean_difference": -0.005, "mean_absolute_difference_as_percent_of_the_mean_size": 18.0, "mean_absolute_difference_in_changes_between_members_as_percent_of_their_mean_size": 18.0}}}]}